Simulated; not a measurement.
{"formula": "TbErAg2Se4", "space_group": "Cmm2", "property": "self-trapping of a carrier as a small polaron", "of": {"carrier": "hole"}, "method": {"name": "r²SCAN supercell at one k-point, searched from several distortions in PBEsol, with the carrier's self-interaction avoided by taking its energy from an orbital of the distorted, neutral cell and its forces from a run with a twentieth of it", "program": "VASP 6.6.1, with our DFT code for the permittivities", "known_error": "In 34 cases in oxides and halides, of which only three were free holes, it agreed with measurement on whether a carrier traps itself."}, "notes": ["Only a few of the crystal's bonds and sites were distorted, so a trap elsewhere isn't ruled out.", "The remaining notes are on the crystal's structure and ground state.", "Tb and Er are calculated as trivalent, with their 4f electrons held in the core, so those moments and levels are left out. Their PAW files are pslibrary's, regenerated with an added f projector that was set by agreement with VASP.", "r²SCAN puts Cu's and Ag's filled d levels too high, so such a compound's gap is typically 0.6 to 1.1 eV too narrow, and can close."], "structure": {"cell": {"a": 9.553, "b": 9.552, "c": 4.262}, "sites": [["Ag", "4c", 0.25, 0.25, 0], ["Tb", "2a", 0, 0, 0.2108], ["Er", "2b", 0, 0.5, 0.7845], ["Se", "4d", 0.204, 0, 0.7191], ["Se", "4e", 0, 0.3005, 0.2757]], "relaxed_in": "r²SCAN", "starting_structure": "a calculated one from the Open Quantum Materials Database"}, "values": {"trapping_energy_eV": 0.0}, "ground_state": {"method": "r²SCAN", "program": "our DFT code", "energy_above_hull_meV_per_atom": 0, "magnetic_order_without_4f_moments": "none"}, "notes_on_the_results": {"notes": ["The supercell has 48 atoms, and its images lie 9.6 Å apart. In that cell, at one mean-value k-point, away from Γ, VASP relaxed six starting distortions with PBEsol, in which none bound the hole, and then the likeliest of them with r²SCAN. In r²SCAN, at that k-point, the undistorted cell's highest filled orbital is 61% on Se and 36% on Ag, counting only what lies within spheres about the atoms.", "No self-trapped hole was found. From the likeliest starting structure it spread too far to count as localised in both functionals, even when the forces that it exerts on the atoms were artificially increased. So the trapping energy is given as 0. A large polaron, wider than the cell, isn't ruled out.", "A starting distortion around a single atom was calculated for Se and Ag, and for no other element. The 4f shell of Er and Tb is frozen, so the hole can't go into it here. If it does in the real crystal, it is trapped more deeply."]}, "run_times": {"this_property": ["Our DFT code, r²SCAN single point (8 atoms, 48 k-points): 22 s on 4 vCPUs (Intel Xeon).", "Our DFT code, r²SCAN DFPT Γ-point phonons, permittivity and Born charges with their ground state (8 atoms, 128 k-points, 1,024-point k-mesh for the field's response in a reduced basis): 8.3 min on 16 vCPUs (Intel Xeon).", "pydefect, finite-size charge corrections, 2 runs: 2 to 3 s each on 4 vCPUs (Intel Xeon)."]}}